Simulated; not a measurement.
{"formula": "YBiO4", "space_group": "P2/c", "property": "surface energy and band edges", "of": {"face": "(0 1 0)", "termination": "2 O, with Y at 0.96 Å beneath it as cut"}, "method": {"name": "r²SCAN on a slab, with HSE06 for the band edges that are marked so", "program": "dft", "known_error": "In our tests on ten faces, ionisation energies were on average 0.4 eV off in HSE06 and 0.8 in r²SCAN, and up to 1.1 and 1.7 too low (MgO), and seven faces' affinities 0.3 and 0.4 eV off on average, and up to 0.9 and 1.2; the surface energy is untested."}, "notes": ["The cut breaks 14.0 Y–O (2.33 Å) bonds per nm², for the two new faces together.", "The slab is bare and stoichiometric. A learned potential (PET-OMat) chose its cut and starting positions, from which r²SCAN relaxed it, with its middle held. A reconstruction may have been missed.", "The remaining notes are on the crystal's structure and ground state.", "The gap in r²SCAN is typically 20 to 30% too narrow, by our tests."], "structure": {"cell": {"a": 5.251, "b": 5.509, "c": 5.469, "beta": 94.39}, "sites": [["Y", "2e", 0, 0.2341, 0.25], ["Bi", "2f", 0.5, 0.7147, 0.25], ["O", "4g", 0.2442, 0.0593, 0.5709], ["O", "4g", 0.2529, 0.4508, 0.9779]], "relaxed_in": "r²SCAN", "starting_structure": "a calculated one, made by putting other elements into a structure from the Materials Project or the Crystallography Open Database and relaxing it with the learned potential PET-OMat", "slab": {"atoms": 36, "thickness_A": 16.5, "surface_cell": {"a": 5.25, "b": 5.47, "gamma": 94.4}}}, "values": {"surface_energy_J_per_m2": 1.04, "ionisation_energy_eV": 7.86, "electron_affinity_eV": 6.69, "ionisation_energy_hse06_eV": 8.67, "electron_affinity_hse06_eV": 6.51, "gap_at_face_eV": 1.18, "tensile_surface_stress_averaged_over_directions_N_per_m": 1.6, "outer_atoms_move_out_from_slab_middle_A": {"O": -0.04}}, "ground_state": {"method": "r²SCAN", "program": "dft", "energy_above_hull_meV_per_atom": 0, "magnetic_order": "none"}, "notes_on_the_results": {"notes": ["The values leave out spin–orbit coupling, which takes the crystal's gap from 1.18 to 1.21 eV, and can move both band edges."]}, "run_times": {"this_property": ["The learned potential PET-OMat, first guess at the structure, which DFT may not use (12 atoms): 10 s on 4 vCPUs (AMD EPYC).", "The learned potential PET-OMat, screening and relaxations of candidate slabs, 3 runs (at most 128 atoms): from 59 s (1 face) to 5.7 min (12 faces) on 16 vCPUs, summing to 8.2 min.", "r²SCAN relaxation in a fixed cell, 8 runs (cell with vacuum): from 12 s (24 atoms, 12 k-points, 7 steps) to 54 s (72 atoms, 8 k-points, 7 steps) on 16 vCPUs (AMD EPYC), summing to 4.3 min.", "r²SCAN single point, 9 runs (cell with vacuum): from 9 s (36 atoms, 16 k-points) to 44 s (72 atoms, 16 k-points) on 16 vCPUs (AMD EPYC), summing to 3.4 min.", "r²SCAN single point, 6 runs: from 10 s (12 atoms, 80 k-points) to 21 s (24 atoms, 12 k-points, cell with vacuum) on 4 vCPUs (AMD EPYC), summing to 94 s.", "r²SCAN single point, 2 runs (12 atoms): 10 s (80 k-points) and 24 s (192 k-points) on 4 vCPUs (Intel Xeon).", "r²SCAN single point with band energies, 4 runs (cell with vacuum): from 26 s (36 atoms, 16 k-points, bands at 38 k-points) to 80 s (72 atoms, 16 k-points, bands at 20 k-points) on 16 vCPUs (AMD EPYC), summing to 3.5 min.", "r²SCAN single point with band energies, 2 runs (12 atoms, bands at 1 k-point): 7 s (54 k-points) and 10 s (90 k-points) on 4 vCPUs (AMD EPYC).", "HSE06 single point with band energies (12 atoms, 90 k-points, bands at 1 k-point): 16 s on 16 vCPUs (AMD EPYC).", "HSE06 single point, 4 runs (cell with vacuum): from 25 s (24 atoms, 9 k-points) to 1.9 min (48 atoms, 9 k-points) on 16 vCPUs (AMD EPYC), summing to 4.5 min.", "Together these used 6.6 vCPU-hours.", "These runs were for 4 cuts of its faces together."]}}